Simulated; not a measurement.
{"formula": "Pb2SmAl3O8", "space_group": "Pn-3m", "property": "relaxed structure and formation energy", "method": {"name": "r²SCAN", "program": "Our DFT code, and our DFT code for spin–orbit coupling", "known_error": "On compounds of trivalent lanthanides with 4f in the core in our tests, it missed measured volumes by 1.5% and five formation enthalpies by 0.1 eV per atom on average. Its competing phases and elements may have used any of our builds. Put on one zero, their energies agreed within 0.13 meV per atom in nine of ten, but about one magnetic run in fifty ended in another state."}, "notes": ["A learned potential took the relaxation's first steps, and DFT finished it. No distortion of lower symmetry was looked for, except any that an order of spins or orbitals brings, so the crystal may be unstable against one.", "The values with spin–orbit coupling rest on a further run, with no atom moved. All the others leave it out. In our tests on four compounds of Pb, formation energies lay 0.12 eV per atom below measured enthalpies on average without the coupling, and 0.03 below with it.", "The hull is built from a list of measured and predicted phases of these elements, in the same method. Most of those were relaxed by a learned potential and then loosely by DFT, which in a few left the potential's cell as it was.", "A label such as O1 counts that element's sites, in the structure's order.", "Our list of phases has no other structure of this formula, so none was compared.", "Sm is calculated as trivalent, with its 4f electrons held in the core, so their moment and levels are left out. Its PAW file is pslibrary's, regenerated with an added f projector that was set by agreement with VASP.", "The gap in r²SCAN is usually too narrow, unless a real 4f level lies inside it.", "With spin–orbit coupling a gap in r²SCAN is usually too narrow, so it needn't be nearer the real one than the gap without."], "values": {"formation_energy_eV_per_atom": -2.809, "energy_above_hull_meV_per_atom": 18, "band_gap_eV": 3.37, "gap_is_direct": false, "least_direct_gap_eV": 3.6, "density_g_per_cm3": 5.98, "volume_Å3_per_atom": 15.34, "magnetic_order_without_4f_moments": "none", "formation_energy_with_spin_orbit_eV_per_atom": -2.77, "band_gap_with_spin_orbit_eV": 2.85, "least_direct_gap_with_spin_orbit_eV": 3.07, "dimensions_of_bonding": 3, "is_polar": false, "nearest_neighbours_Å": {"Al–O": 1.74, "Sm–O": 2.31, "Pb–O": 2.33}, "neighbours": {"Pb": "3 O at 2.33 Å [PbO₃ trigonal pyramid]", "Sm": "8 O (2 at 2.31 and 6 at 2.57 Å) [distorted SmO₈ hexagonal bipyramid]", "Al": "4 O at 1.74 Å [AlO₄ tetrahedron, angles 97 to 119°]", "O1": "1 Sm at 2.31 Å and 3 Pb at 2.33 Å", "O2": "2 Al at 1.74 Å (150° apart) and 1 Sm at 2.57 Å"}, "shortest_distances_of_other_pairs_Å": {"Sm–Al": 3.36, "Al–Al": 3.36, "Pb–Pb": 3.58, "Pb–Al": 3.87, "Pb–Sm": 3.97}, "lowest_mixture_of_other_formulas": [{"formula": "Al2O3", "space_group": "R-3c", "share_of_atoms": 0.357, "formation_energy_eV_per_atom": -3.308, "structure_is_from": "the Materials Project"}, {"formula": "SmAlO3", "space_group": "Pnma", "share_of_atoms": 0.357, "formation_energy_eV_per_atom": -3.608, "structure_is_from": "the Materials Project"}, {"formula": "PbO", "space_group": "P4/nmm", "share_of_atoms": 0.286, "formation_energy_eV_per_atom": -1.248, "structure_is_from": "the Materials Project"}], "energy_above_that_mixture_meV_per_atom": 18}, "measured": ["Measured at an unlisted temperature: a = 9.481 Å (Zeitschrift für Naturforschung B 52, 449, 1997; COD 2002823). The relaxed volume is 0.8% larger. In the measured cell, the relaxed fractional coordinates put every atom within 0.04 Å of its measured place.", "Measured: volume 15.22 Å³/atom (diffraction)."], "structure": {"origin_choice": 2, "cell": {"a": 9.506}, "sites": [["Pb", "8e", 0.3832, 0.3832, 0.3832], ["Sm", "4b", 0, 0, 0], ["Al", "12f", 0.5, 0.25, 0.75], ["O", "8e", 0.1404, 0.1404, 0.1404], ["O", "24k", 0.0928, 0.0928, 0.7642]], "relaxed_in": "r²SCAN", "before_relaxation": {"source": "a measured one from the Crystallography Open Database", "space_group": "Pn-3m", "origin_choice": 2, "cell": {"a": 9.481}, "sites": [["Pb", "8e", 0.3832, 0.3832, 0.3832], ["Sm", "4b", 0, 0, 0], ["Al", "12f", 0.5, 0.25, 0.75], ["O", "8e", 0.1421, 0.1421, 0.1421], ["O", "24k", 0.094, 0.094, 0.7609]]}}, "notes_on_the_results": {"notes": ["Through its 3 O, Pb shares edges with 3 Pb, and corners with 3 Sm. Through its 8 O, Sm shares edges with 6 Al, and corners with 6 Pb. Through its 4 O, Al shares edges with 2 Sm, and corners with 4 Al (Al–O–Al 150°).", "The formation energy is relative to fcc Pb, rhombohedral Sm (with weak antiferromagnetic 5d moments in r²SCAN; another order or stacking of that metal may lie slightly lower), fcc Al and O₂ molecules.", "The relaxed crystal is itself among the listed phases, one from the Materials Project, and the Materials Project or the COD lists a sample in its space group.", "Formation energies here have false steps from one lanthanide to the next. In our tests against measurement, and relative to La₂O₃, the sesquioxides in plain r²SCAN are bound too weakly by 0.4 eV for each Pr, 0.25 for Nd and 0.1 for Sm, and too strongly for Tb to Tm. The steps are smaller in alloys. The energy above the hull mostly cancels these steps. These calculations overstate the lanthanides' contraction. In our r²SCAN tests against measured cells, insulators' volumes were typically 2% too large with Pr or Nd and 1 to 2% too small with Dy to Tm, against 0.5% too large with Y, La or Lu. Sm's empty 4f level may really lie below the conduction band, and narrow the gap.", "No moments survive from a start with parallel spins.", "The band gap is indirect, from Γ to R. The least direct gap lies at a point near k = (0.49, 0.42, 0.39). Here k is in the reciprocal axes of the conventional cell.", "The earlier builds can't add it with PAW files that hold 4f electrons in the core. The two runs' gaps are 2.85 eV with the coupling and 3.37 eV without it, and the gap that is given adds that change to the ground state's own."]}, "run_times": {"relaxation_and_ground_state": ["The learned potential PET-OMat, first guess at the structure, which DFT may not use (56 atoms): 13 s on 4 vCPUs (AMD EPYC).", "Our DFT code, r²SCAN single point, 2 runs (56 atoms): 15 s (3×3×3 k-mesh, spin-polarised) and 16 s (54 k-points) on 16 vCPUs (AMD EPYC).", "Our DFT code, r²SCAN relaxation (56 atoms, 3×3×3 k-mesh, 5 steps): 13 s on 16 vCPUs (AMD EPYC).", "Our DFT code, r²SCAN single point with band energies, 3 runs (56 atoms, 3×3×3 k-mesh): from 12 s (bands at 9 k-points) to 27 s (bands at 30 k-points) on 16 vCPUs (AMD EPYC), summing to 54 s.", "Our DFT code, r²SCAN single point with band energies (56 atoms, 2×2×2 k-mesh, bands at 11 k-points): 21 s on 16 vCPUs (Intel Xeon).", "Our DFT code, r²SCAN+SOC single point with band energies (56 atoms, 2×2×2 k-mesh, bands at 11 k-points, with a search for the band edges over many further k-points): 78 s on 16 vCPUs (Intel Xeon).", "Together these used 53 vCPU-minutes."]}}